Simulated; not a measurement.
{"formula": "Ba2NdSbO6", "space_group": "R-3", "property": "band gap under pressure", "method": {"name": "r²SCAN, from cells of slightly less and more volume with the shape and atoms relaxed, at 0 K", "program": "our DFT code", "known_error": "In our tests of r²SCAN on nine mostly stiff crystals without moments, the gap's dE/d ln V was on average 1.0 eV from the measured one and its dE/dP 7 meV per GPa, though a soft crystal's error per GPa can be many times that; none of those tests used our PAW files with 4f in the core."}, "notes": ["With 4f held in the core, the band edges are those of the other electrons, and the real crystal may have a 4f level between them.", "The slopes leave out spin–orbit coupling, which can change them.", "The remaining notes are on the crystal's structure and ground state.", "Nd is calculated as trivalent, with its 4f electrons held in the core, so their moment and levels are left out. Its PAW file is pslibrary's, regenerated with an added f projector that was set by agreement with VASP.", "The gap in r²SCAN is usually too narrow, but the 4f levels that are left out, above all Pr's and Tb's, can really lie inside a wide gap, and make the real one narrower still.", "The ground state's values with spin–orbit coupling are our DFT code's without it, plus the changes that VASP finds in r²SCAN, since our DFT code can't add it with our PAW files that hold 4f electrons in the core."], "caution": "Some of these results are doubtful; see the notes after them.", "structure": {"cell": {"a": 6.087, "c": 14.798}, "sites": [["Ba", "6c", 0, 0, 0.251], ["Nd", "3a", 0, 0, 0], ["Sb", "3b", 0, 0, 0.5], ["O", "18f", 0.0273, 0.4727, 0.2443]], "relaxed_in": "r²SCAN", "starting_structure": "a calculated one from the Materials Project"}, "values": {"gap_slope_with_pressure_meV_per_GPa": null, "gap_slope_with_log_volume_eV": null, "least_direct_gap_slope_with_log_volume_eV": -8.34, "hydrostatic_bulk_modulus_GPa": 134}, "ground_state": {"method": "r²SCAN", "program": "our DFT code", "energy_above_hull_meV_per_atom": 0, "band_gap_eV": 4.8, "band_gap_with_spin_orbit_eV": 4.8, "magnetic_order_without_4f_moments": "none"}, "notes_on_the_results": {"notes": ["With 2% less and more volume (steps of 0.02 in ln V), and the shape and atoms relaxed, the pressure changes by +2.80 and −2.56 GPa, which is a bulk modulus of 134 GPa. Each 1% of volume changes a by 0.30% and c by 0.39%.", "The r²SCAN gap changes by +184 meV when squeezed and by −206 meV when stretched. Those make no single slope, as the bottom of the conduction bands moves to another k-point when squeezed. The squeezed side alone gives a dE/d ln V of −9.21 eV and the stretched side −10.31, and neither counts as a result.", "The least direct gap changes by +167 meV when squeezed and by −167 meV when stretched, so its dE/d ln V is −8.34 eV and its dE/dP is 62.2 meV per GPa.", "Its elastic constants didn't settle whether the structure is mechanically stable, and these results are for it with its symmetry kept."]}, "run_times": {"this_property": ["Our DFT code, r²SCAN relaxation in a fixed cell, 5 runs (10 atoms, 6×6×6 k-mesh): from 8 s (1 step) to 15 s (3 steps) on 16 vCPUs, summing to 54 s.", "Our DFT code, r²SCAN single point with band energies, 3 runs (10 atoms, 4×4×4 k-mesh, bands at 43 k-points): 11 to 15 s each on 4 vCPUs (AMD EPYC), summing to 40 s.", "Together these used 17 vCPU-minutes."]}}